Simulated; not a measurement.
{"formula": "Li2PaBr6", "space_group": "P-31m", "property": "one free layer's structure and bands, and the energy to peel it off the crystal", "method": {"name": "r²SCAN+rVV10, with HSE06 for the gap that is marked so", "program": "dft", "known_error": "Layers with moments or a Hubbard U are all but untested against measurement, and in our tests of r²SCAN+rVV10 on others its exfoliation energies lay within the wide scatter of measurements for three crystals and 35% under the one measurement for a fourth, the gaps of 11 monolayers were on average a fifth narrower than tunnelling spectra give on a substrate (which itself narrows them), and the ionisation energies of three dichalcogenides were within 0.15 eV of the usual values on a substrate, so that with the narrow gaps their affinities came out 0.4 to 0.6 eV too large, while wide-gap BN's ionisation energy was 1.5 eV too small. Those tests were all without HSE06."}, "notes": ["The f electrons may fill other orbitals in each run in HSE06 or with spin–orbit coupling, which isn't checked, so those gaps are less sure.", "The layer's other figures leave out spin–orbit coupling.", "The free layer keeps the order of spins that it has within the crystal, and no other was tried.", "The shortest contact between the crystal's layers is Br–Br.", "The layer was relaxed with about 14 Å of vacuum between its images, keeping its symmetry, and wasn't tested for distortions or unstable vibrations. Its cell is converged to about 0.3% by its stress, with any steps made between relaxations in fixed cells.", "The space group and the ground state are the bulk crystal's, as are the sizes of the errors in the later notes, though their warnings about the method hold for the layer too.", "The remaining notes are on the crystal's structure and ground state.", "Few compounds of Pa have been made, so a missing competing phase is likelier than usual.", "A partly filled 5f shell has several states in r²SCAN, and a calculation can end in one that is up to 0.1 eV per atom above the lowest, with another gap and another ranking of the magnetic orders.", "r²SCAN puts the filled 5f levels of protactinium too high and the empty ones too low, so the real gap may be much wider than r²SCAN's, as it was by 1.5 to 2 eV in our tests of three dioxides.", "With spin–orbit coupling a gap in r²SCAN+rVV10 is usually too narrow, so it needn't be nearer the real one than the gap without.", "r²SCAN+rVV10 can choose the wrong magnetic order, or give one to a crystal that really has none."], "caution": "Some of these results are doubtful; see the notes after them.", "values": {"exfoliation_energy_meV_per_Å2": 11.3, "exfoliation_energy_meV_per_atom": 51, "layer_band_gap_eV": 1.28, "layer_gap_is_direct": true, "layer_valence_top_at": "M", "layer_conduction_bottom_at": "M", "layer_band_gap_hse06_eV": 3.36, "layer_band_gap_with_spin_orbit_eV": 1.05, "layer_ionisation_energy_eV": 5.41, "layer_electron_affinity_eV": 4.14, "layer_magnetic_order": "ferromagnetic", "layer_net_moment_μB_per_formula_unit": 1.0, "layer_thickness_between_outermost_nuclei_Å": 3.11, "layer_strain_when_freed_percent": 0.2, "layer_spacing_in_the_crystal_Å": 6.32, "shortest_contact_between_layers_Å": 3.89}, "structure": {"free_layer": {"layer_group_in_its_standard_setting": "p-31m", "cell": {"a": 6.881, "b": 6.881, "gamma": 120.0}, "columns": ["element", "x", "y", "height_Å", "moment_within_its_sphere_μB"], "atoms": [["Li", 0.3333, 0.6667, 0.0, 0.0], ["Li", 0.6667, 0.3333, 0.0, 0.0], ["Pa", 0.0, 0.0, 0.0, 0.97], ["Br", 0.0, 0.3392, -1.557, -0.02], ["Br", 0.3392, 0.0, -1.557, -0.02], ["Br", 0.6608, 0.6608, -1.557, -0.02], ["Br", 0.0, 0.6608, 1.557, -0.02], ["Br", 0.3392, 0.3392, 1.557, -0.02], ["Br", 0.6608, 0.0, 1.557, -0.02]], "relaxed_in": "r²SCAN+rVV10"}, "bulk_crystal": {"cell": {"a": 6.869, "c": 6.32}, "sites": [["Li", "2c", "1/3", "2/3", 0], ["Pa", "1a", 0, 0, 0], ["Br", "6k", 0.3397, 0, 0.2463]], "relaxed_in": "r²SCAN+rVV10", "starting_structure": "a guess, made by putting other elements into another crystal's structure, and relaxing or resizing it with learned potentials"}}, "ground_state": {"method": "r²SCAN+rVV10", "program": "dft", "energy_above_hull_meV_per_atom": 0, "magnetic_order": "ferromagnetic", "kind_of_order_is_decided_in_this_method": false}, "notes_on_the_results": {"notes": ["Where the edges lie is less sure than the gap, since other valleys may come close.", "In HSE06, by the DFT code, at the same positions and without spin–orbit coupling, the layer's gap is 3.36 eV. The crystal's gap in HSE06 is 3.33 eV.", "In the DFT code's r²SCAN+rVV10, the layer's gap is 1.05 eV with spin–orbit coupling and 1.28 eV without. The run with the coupling was started with the spins along the layer's normal.", "The layer keeps about the crystal's gap, which suggests that its f electrons fill the same orbitals. If they don't, the exfoliation energy may be far off.", "The remaining notes are on the crystal's structure and ground state.", "The ground state's moments on protactinium are the spins alone, without the orbital moments that spin–orbit coupling brings. The real moments on protactinium, and their order, may be quite different, or they may vanish.", "The magnetic order is undecided, since the lowest states are too close to rank with confidence."]}, "run_times": {"this_property": ["r²SCAN+rVV10 single point, 5 runs (9 atoms, spin-polarised): from 17 s to 39 s (both of those: 80 k-points) on 4 vCPUs (Intel Xeon), summing to 2.2 min.", "r²SCAN+rVV10 single point, 2 runs (9 atoms, 80 k-points, spin-polarised): 6 to 8 s each on 16 vCPUs.", "r²SCAN+rVV10 relaxation in a fixed cell, 3 runs (9 atoms, 16 k-points, spin-polarised, cell with vacuum): from 8 s to 16 s (both of those: 4 steps) on 16 vCPUs, summing to 39 s.", "r²SCAN+rVV10 single point with band energies, 4 runs (9 atoms, 16 k-points, spin-polarised, cell with vacuum): from 9 s to 31 s (both of those: bands at 24 k-points) on 16 vCPUs, summing to 64 s.", "r²SCAN+rVV10 single point with band energies (9 atoms, 12 k-points, bands at 9 k-points, spin-polarised, cell with vacuum): 36 s on 4 vCPUs (Intel Xeon).", "HSE06 single point with band energies, 3 runs (9 atoms, spin-polarised): from 2.3 min (36 k-points, bands at 7 k-points) to 2.9 min (12 k-points, bands at 1 k-point, cell with vacuum) on 16 vCPUs (Intel Xeon), summing to 7.9 min.", "HSE06 single point with band energies (9 atoms, 12 k-points, bands at 1 k-point, spin-polarised, cell with vacuum): 80 s on 32 vCPUs (Intel Xeon).", "PBEsol+U single point, 4 runs (9 atoms, spin-polarised): from 6 s (12 k-points) to 17 s (9 k-points, cell with vacuum) on 4 vCPUs (Intel Xeon), summing to 46 s.", "PBEsol+U search for the lowest filling of the orbitals, 2 runs (9 atoms, spin-polarised, light settings): 9 s (12 k-points) and 67 s (9 k-points, cell with vacuum) on 4 vCPUs (Intel Xeon).", "r²SCAN+rVV10+SOC single point with band energies, 2 runs (9 atoms, 12 k-points, cell with vacuum): 20 s (bands at 9 k-points) and 36 s (with a search for the band edges over many further k-points) on 16 vCPUs (Intel Xeon).", "Together these used 3.9 vCPU-hours."]}}